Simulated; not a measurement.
{"formula": "Sc4PdInAl2", "space_group": "R-3m", "property": "plasma frequency and Fermi velocity", "method": {"name": "r²SCAN", "program": "The DFT code and BoltzTraP2 26.3.1", "known_error": "In our tests on 28 metals, its plasma frequencies missed the measured ones by 13% in the median and were mostly too high, most of all in the magnets Fe and FeSn, at 1.7 and 2.6 times the measured."}, "notes": ["BoltzTraP2 interpolated the bands from 144 irreducible k-points. The sums over the Fermi surface are at 300 K, without spin–orbit coupling. The plasma frequency is Drude's, unscreened. All electrons are taken to have one mean free path λ, which isn't calculated. Correlations that make electrons heavier are left out."], "structure": {"cell": {"a": 4.826, "c": 23.619}, "sites": [["Sc", "6c", 0, 0, 0.1195], ["Sc", "6c", 0, 0, 0.3709], ["Pd", "3a", 0, 0, 0], ["In", "3b", 0, 0, 0.5], ["Al", "6c", 0, 0, 0.2489]], "relaxed_in": "r²SCAN", "starting_structure": "a calculated one from the Alexandria database"}, "values": {"plasma_frequency_eV": 3.2, "rms_fermi_velocity_1e5_m_per_s": 4.0, "resistivity_times_mean_free_path_1e-16_ohm_m2": 20.6, "lowest_plasma_frequency_eV": 3.11, "highest_plasma_frequency_eV": 3.24, "resistivity_times_mean_free_path_along_best_axis_1e-16_ohm_m2": 19.8, "resistivity_times_mean_free_path_along_worst_axis_1e-16_ohm_m2": 22.3}, "ground_state": {"method": "r²SCAN", "program": "dft", "energy_above_hull_meV_per_atom": 86, "magnetic_order": "none"}, "notes_on_the_results": {"notes": ["The plasma frequency is 3.24 eV in the ab plane and 3.11 along c, with a root mean square of 3.20. On their own k-mesh, these sums have 0.49 states per eV and atom at the Fermi level.", "The resistivity times λ is 19.8 × 10⁻¹⁶ Ω m² in the ab plane and 22.3 along c, with a harmonic mean of 20.6."]}, "run_times": {"this_property": ["r²SCAN single point with band energies, 2 runs (8 atoms, 256 k-points): 11 s (bands at 58 k-points) and 14 s (bands at 144 k-points) on 4 vCPUs (AMD EPYC).", "r²SCAN single point with band energies (8 atoms, 256 k-points, bands at 320 k-points): 9 s on 16 vCPUs (AMD EPYC).", "BoltzTraP2, band interpolation and Boltzmann transport, 2 runs (8 atoms, 6 bands): 3 s (58 irreducible k-points) and 4 s (144 irreducible k-points) on 4 vCPUs (AMD EPYC).", "Together these used 4.5 vCPU-minutes."]}}